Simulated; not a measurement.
{"formula": "Ge3N4", "space_group": "Fd-3m", "property": "the elastic constants, and the bulk, shear and Young's moduli", "method": {"name": "small strains, starting from the crystal as relaxed in LAK", "program": "VASP 6.6.1", "run_in": "LAK", "as_run": ["VASP strained the relaxed crystal, in LAK."], "in_general": "The cell is strained slightly along each independent direction, its atoms are relaxed, and the elastic constants are read from the stresses, in the ground state's own method and magnetic order. The moduli are Hill's means for a dense polycrystal at 0 K. They say how a perfect crystal gives at first, and nothing of when it yields or breaks. Our DFT code, VASP or ABINIT gives the forces and stresses, and our own scripts fit the constants to them. Outside our DFT code they also relax the atoms, and they correct VASP's stress for its cutoff."}, "notes": ["VASP strained the relaxed crystal, in LAK."], "structure": {"origin_choice": 2, "cell": {"a": 8.288}, "sites": [["Ge", "8a", 0.125, 0.125, 0.125], ["Ge", "16d", 0.5, 0.5, 0.5], ["N", "32e", 0.2584, 0.2584, 0.2584]], "relaxed_in": "LAK", "starting_structure": "a calculated one from the Materials Project"}, "values": {"bulk_modulus_in_GPa": 233, "shear_modulus_in_GPa": 181, "Young's_modulus_in_GPa": 431}, "notes_on_the_results": {"notes": ["Elastic constants in GPa (atoms relaxed under strains of about 1%): C₁₁ = 392, C₁₂ = 153, C₄₄ = 239.", "A polycrystal, by Hill's mean: bulk modulus 233 GPa, shear modulus 181 GPa, Young's modulus 431 GPa, Poisson's ratio 0.19."]}, "run_times": {"this_calculation": ["The learned potential PET-OMat, finite-difference Hessian to precondition DFT's relaxation, 2 runs (14 atoms): 8 s each on 4 vCPUs (AMD EPYC).", "VASP, LAK relaxation in a fixed cell for the elastic constants, 2 runs (14 atoms, 5×5×5 k-mesh, 4 steps): 5.0 to 6.2 min each on 16 vCPUs (AMD EPYC).", "Together these used 3.0 vCPU-hours."]}}